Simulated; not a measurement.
{"series": "recombinative desorption, as the reaction changes (crystal: Si; face: (001)-2×1; cover of the other sites: none; site: the two atoms of one dimer; top layers: with its top two layers of Ge)", "what_changes": "the reaction", "about": "These values are gathered from the members' own records, and the series may have further members that aren't given here. A pair of members is compared in the methods that have both. The methods disagree on it if two put it in opposite orders, each by more than any stated margin, and it's otherwise too close to tell if one is within that margin. Signs are counted likewise. A percentage is null where the mean size is within the margin. Agreement between methods doesn't show that they're right.", "quantities": [{"quantity": "the barrier from the lowest earlier minimum on the surface to the saddle, in eV", "methods_and_checks": ["Plane-wave PAW DFT on slabs in the DFT code, with no zero-point terms. A learned potential proposed the structures, r²SCAN+rVV10 converged them, and any other method is a single point on those. This sort of step missed our check against measurements. Against 6 measured barriers to the desorption of H₂ from Si, Ge and diamond, and of HCl and HBr from Ge, with zero-point terms added and the lowest of our mechanisms for each, r²SCAN+rVV10 was off by 0.33 eV on average (15% of their mean size), and too high in 4. On the same structures the error was 0.34 eV (15%) in HSE06-D3(BJ), 0.43 eV (19%) in rev-vdW-DF2, 0.49 eV (21%) in RPBE. Of 8 differences over 0.3 eV between those cases, r²SCAN+rVV10 had the right sign in 8, and was off by 0.63 eV (39%) on average. Most of the references rest on desorption peaks with an assumed prefactor, and are uncertain by about 15%. The largest misses, on diamond, are each for one mechanism. RPBE has no dispersion term, so can put a state that dispersion binds, as it does a large adsorbed molecule, far too high. The methods' agreement is therefore also counted without it."], "members": [{"member": "Cl* + H* → HCl(g), at the two atoms of one dimer (Ge–Cl and Ge–H)", "r²SCAN+rVV10": 1.65, "HSE06-D3(BJ)": 1.67, "rev-vdW-DF2": 1.42, "RPBE": 1.44}, {"member": "H* + H* → H₂(g), at the two atoms of one dimer (Ge–H and Ge–H)", "note": "Its own record lists a doubt.", "r²SCAN+rVV10": 1.99, "HSE06-D3(BJ)": 1.98, "rev-vdW-DF2": 1.72, "RPBE": 1.76}], "agreement": {"margin": 0.03, "all methods but RPBE": {"on_each_member's_sign": {"agree": 2, "disagree": 0}, "on_each_pair's_order": {"agree": 1, "disagree": 0}}, "all methods": {"on_each_member's_sign": {"agree": 2, "disagree": 0}, "on_each_pair's_order": {"agree": 1, "disagree": 0}}, "HSE06-D3(BJ) against r²SCAN+rVV10": {"on_each_member's_sign": {"agree": 2, "disagree": 0}, "on_each_pair's_order": {"agree": 1, "disagree": 0}, "mean_difference": 0.005, "mean_absolute_difference_as_percent_of_the_mean_size": 0.8, "mean_absolute_difference_in_changes_between_members_as_percent_of_their_mean_size": 8.8}, "rev-vdW-DF2 against r²SCAN+rVV10": {"on_each_member's_sign": {"agree": 2, "disagree": 0}, "on_each_pair's_order": {"agree": 1, "disagree": 0}, "mean_difference": -0.25, "mean_absolute_difference_as_percent_of_the_mean_size": 13.7, "mean_absolute_difference_in_changes_between_members_as_percent_of_their_mean_size": 11.8}, "RPBE against r²SCAN+rVV10": {"on_each_member's_sign": {"agree": 2, "disagree": 0}, "on_each_pair's_order": {"agree": 1, "disagree": 0}, "mean_difference": -0.22, "mean_absolute_difference_as_percent_of_the_mean_size": 12.1, "mean_absolute_difference_in_changes_between_members_as_percent_of_their_mean_size": 5.9}}}, {"quantity": "the largest rise on the whole way from the reactants to the products, any desorption included, in eV", "methods_and_checks": ["Plane-wave PAW DFT on slabs in the DFT code, with no zero-point terms. A learned potential proposed the structures, r²SCAN+rVV10 converged them, and any other method is a single point on those. This sort of step missed our check against measurements. Against 6 measured barriers to the desorption of H₂ from Si, Ge and diamond, and of HCl and HBr from Ge, with zero-point terms added and the lowest of our mechanisms for each, r²SCAN+rVV10 was off by 0.33 eV on average (15% of their mean size), and too high in 4. On the same structures the error was 0.34 eV (15%) in HSE06-D3(BJ), 0.43 eV (19%) in rev-vdW-DF2, 0.49 eV (21%) in RPBE. Of 8 differences over 0.3 eV between those cases, r²SCAN+rVV10 had the right sign in 8, and was off by 0.63 eV (39%) on average. Most of the references rest on desorption peaks with an assumed prefactor, and are uncertain by about 15%. The largest misses, on diamond, are each for one mechanism. RPBE has no dispersion term, so can put a state that dispersion binds, as it does a large adsorbed molecule, far too high. The methods' agreement is therefore also counted without it."], "members": [{"member": "Cl* + H* → HCl(g), at the two atoms of one dimer (Ge–Cl and Ge–H)", "r²SCAN+rVV10": 1.92, "HSE06-D3(BJ)": 1.87, "rev-vdW-DF2": 1.57, "RPBE": 1.44}, {"member": "H* + H* → H₂(g), at the two atoms of one dimer (Ge–H and Ge–H)", "note": "Its own record lists a doubt.", "r²SCAN+rVV10": 1.99, "HSE06-D3(BJ)": 1.98, "rev-vdW-DF2": 1.72, "RPBE": 1.76}], "agreement": {"margin": 0.03, "all methods but RPBE": {"on_each_member's_sign": {"agree": 2, "disagree": 0}, "on_each_pair's_order": {"agree": 1, "disagree": 0}}, "all methods": {"on_each_member's_sign": {"agree": 2, "disagree": 0}, "on_each_pair's_order": {"agree": 1, "disagree": 0}}, "HSE06-D3(BJ) against r²SCAN+rVV10": {"on_each_member's_sign": {"agree": 2, "disagree": 0}, "on_each_pair's_order": {"agree": 1, "disagree": 0}, "mean_difference": -0.03, "mean_absolute_difference_as_percent_of_the_mean_size": 1.5, "mean_absolute_difference_in_changes_between_members_as_percent_of_their_mean_size": 57.1}, "rev-vdW-DF2 against r²SCAN+rVV10": {"on_each_member's_sign": {"agree": 2, "disagree": 0}, "on_each_pair's_order": {"agree": 1, "disagree": 0}, "mean_difference": -0.31, "mean_absolute_difference_as_percent_of_the_mean_size": 15.9, "mean_absolute_difference_in_changes_between_members_as_percent_of_their_mean_size": 114.3}, "RPBE against r²SCAN+rVV10": {"on_each_member's_sign": {"agree": 2, "disagree": 0}, "on_each_pair's_order": {"agree": 1, "disagree": 0}, "mean_difference": -0.355, "mean_absolute_difference_as_percent_of_the_mean_size": 18.2, "mean_absolute_difference_in_changes_between_members_as_percent_of_their_mean_size": 357.1}}}, {"quantity": "the reaction energy, in eV", "methods_and_checks": ["Plane-wave PAW DFT on slabs in the DFT code, with no zero-point terms. A learned potential proposed the structures, r²SCAN+rVV10 converged them, and any other method is a single point on those. This sort of step missed our check against measurements. Against 6 measured barriers to the desorption of H₂ from Si, Ge and diamond, and of HCl and HBr from Ge, with zero-point terms added and the lowest of our mechanisms for each, r²SCAN+rVV10 was off by 0.33 eV on average (15% of their mean size), and too high in 4. On the same structures the error was 0.34 eV (15%) in HSE06-D3(BJ), 0.43 eV (19%) in rev-vdW-DF2, 0.49 eV (21%) in RPBE. Of 8 differences over 0.3 eV between those cases, r²SCAN+rVV10 had the right sign in 8, and was off by 0.63 eV (39%) on average. Most of the references rest on desorption peaks with an assumed prefactor, and are uncertain by about 15%. The largest misses, on diamond, are each for one mechanism. RPBE has no dispersion term, so can put a state that dispersion binds, as it does a large adsorbed molecule, far too high. The methods' agreement is therefore also counted without it."], "members": [{"member": "Cl* + H* → HCl(g), at the two atoms of one dimer (Ge–Cl and Ge–H)", "r²SCAN+rVV10": 1.92, "HSE06-D3(BJ)": 1.87, "rev-vdW-DF2": 1.57, "RPBE": 1.24}, {"member": "H* + H* → H₂(g), at the two atoms of one dimer (Ge–H and Ge–H)", "note": "Its own record lists a doubt.", "r²SCAN+rVV10": 1.21, "HSE06-D3(BJ)": 1.18, "rev-vdW-DF2": 0.81, "RPBE": 0.66}], "agreement": {"margin": 0.03, "all methods but RPBE": {"on_each_member's_sign": {"agree": 2, "disagree": 0}, "on_each_pair's_order": {"agree": 1, "disagree": 0}}, "all methods": {"on_each_member's_sign": {"agree": 2, "disagree": 0}, "on_each_pair's_order": {"agree": 1, "disagree": 0}}, "HSE06-D3(BJ) against r²SCAN+rVV10": {"on_each_member's_sign": {"agree": 2, "disagree": 0}, "on_each_pair's_order": {"agree": 1, "disagree": 0}, "mean_difference": -0.04, "mean_absolute_difference_as_percent_of_the_mean_size": 2.6, "mean_absolute_difference_in_changes_between_members_as_percent_of_their_mean_size": 2.8}, "rev-vdW-DF2 against r²SCAN+rVV10": {"on_each_member's_sign": {"agree": 2, "disagree": 0}, "on_each_pair's_order": {"agree": 1, "disagree": 0}, "mean_difference": -0.375, "mean_absolute_difference_as_percent_of_the_mean_size": 24.0, "mean_absolute_difference_in_changes_between_members_as_percent_of_their_mean_size": 7.0}, "RPBE against r²SCAN+rVV10": {"on_each_member's_sign": {"agree": 2, "disagree": 0}, "on_each_pair's_order": {"agree": 1, "disagree": 0}, "mean_difference": -0.615, "mean_absolute_difference_as_percent_of_the_mean_size": 39.3, "mean_absolute_difference_in_changes_between_members_as_percent_of_their_mean_size": 18.3}}}]}